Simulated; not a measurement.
{"series": "Capture at the (+1/0) level of Pt on a group-IV site, in several hosts", "what_changes": "the host", "about": "These values are gathered from the members' own records, and the series may have further members that aren't given here. A pair of members is compared in the methods that have both. The methods disagree on it if two put it in opposite orders, each by more than any stated margin, and it's otherwise too close to tell if one is within that margin. Signs are counted likewise. A percentage is null where the mean size is within the margin. Agreement between methods doesn't show that they're right.", "quantities": [{"quantity": "the level above the valence band, in eV", "methods_and_checks": ["DFT, in supercells of 120 to 224 sites, with the screened hybrid HSE06, r²SCAN with 1/ε∞ of exact exchange (DD-r²SCAN), the middle-range hybrid HISS and plain r²SCAN. Each has its own band edges and its own curves, along the line between the two charges' minima. A small v is a vacancy. HSE06's levels passed their lab check, missing 55 measured ones, mostly in Si, Ge and GaN, by 0.13 eV on average (10% of the gap), while HISS's and r²SCAN's failed it. HSE06's differences within a host missed by 0.14 eV, nearly their own mean size, its only three in oxides were about 0.4 eV too shallow, and no gate oxide or silicon nitride was checked."], "members": [{"member": "Pt_Ge in germanium", "note": "Its own record has further notes. It's outside the gap in r²SCAN.", "HSE06": 0.05, "DD-r²SCAN": 0.07, "r²SCAN": 0.0}, {"member": "Pt_Si in SiGe, ordered as zinc blende (the real alloy is random)", "note": "Its own record has further notes. The search for starts, in HSE06 or r²SCAN, met a state well under its own lowest Pt_Si(0), at this charge or another, in which the host had rearranged further or another defect had formed. That state wasn't taken as a start.", "HSE06": 0.34, "DD-r²SCAN": 0.32, "HISS": 0.42, "r²SCAN": 0.23}, {"member": "Pt_Si in silicon", "note": "Its own record has further notes.", "HSE06": 0.33, "DD-r²SCAN": 0.36, "HISS": 0.45, "r²SCAN": 0.21}, {"member": "Pt_Si in 3C-SiC", "note": "Its own record has further notes.", "HSE06": 1.21, "DD-r²SCAN": 1.33, "HISS": 1.4, "r²SCAN": 0.92}, {"member": "Pt_Si in 4H-SiC", "note": "It lies on the hexagonal site of Si. Its own record has further notes.", "HSE06": 1.13, "DD-r²SCAN": 1.27, "HISS": 1.33, "r²SCAN": 0.86}, {"member": "Pt_C in diamond", "note": "Its own record has further notes.", "HSE06": 2.43, "DD-r²SCAN": 2.63, "HISS": 2.73, "r²SCAN": 2.08}]}, {"quantity": "the mean of the two charges' relaxation energies, in eV", "methods_and_checks": ["DFT, in supercells of 120 to 224 sites, with the screened hybrid HSE06, r²SCAN with 1/ε∞ of exact exchange (DD-r²SCAN), the middle-range hybrid HISS and plain r²SCAN. Each has its own band edges and its own curves, along the line between the two charges' minima. A small v is a vacancy. These missed their lab check: 20 in HSE06, mostly in GaN, were too large by 0.17 eV on average (53% of their mean), as an offset and not a factor, though changes within a host were good to 28%."], "members": [{"member": "Pt_Ge in germanium", "note": "Its own record has further notes."}, {"member": "Pt_Si in SiGe, ordered as zinc blende (the real alloy is random)", "note": "Its own record has further notes.", "HSE06": 0.11, "HISS": 0.13, "r²SCAN": 0.05}, {"member": "Pt_Si in silicon", "note": "Its own record has further notes.", "HISS": 0.18, "r²SCAN": 0.13}, {"member": "Pt_Si in 3C-SiC", "note": "Its own record has further notes.", "HSE06": 0.3, "DD-r²SCAN": 0.29, "HISS": 0.31, "r²SCAN": 0.26}, {"member": "Pt_Si in 4H-SiC", "note": "It lies on the hexagonal site of Si. Its own record has further notes.", "HSE06": 0.29, "DD-r²SCAN": 0.3, "HISS": 0.32, "r²SCAN": 0.26}, {"member": "Pt_C in diamond", "note": "Its own record has further notes.", "HSE06": 0.33, "DD-r²SCAN": 0.35, "HISS": 0.36, "r²SCAN": 0.31}]}, {"quantity": "the classical barrier to capturing an electron, in eV, where the level is in the gap and the curves give one under 2.5", "methods_and_checks": ["DFT, in supercells of 120 to 224 sites, with the screened hybrid HSE06, r²SCAN with 1/ε∞ of exact exchange (DD-r²SCAN), the middle-range hybrid HISS and plain r²SCAN. Each has its own band edges and its own curves, along the line between the two charges' minima. A small v is a vacancy. These missed their lab check: half of 16 in HSE06 were 0.12 to 2.3 eV where the measured activation energy is under 0.09, so a high one doesn't show that the real capture is slow."], "members": [{"member": "Pt_Ge in germanium", "note": "Its own record has further notes. HSE06's rests on an extended curve."}, {"member": "Pt_Si in SiGe, ordered as zinc blende (the real alloy is random)", "note": "Its own record has further notes. HSE06's, DD-r²SCAN's and HISS's rest on an extended curve."}, {"member": "Pt_Si in silicon", "note": "Its own record has further notes. HSE06's is not found, as the level stops moving."}, {"member": "Pt_Si in 3C-SiC", "note": "Its own record has further notes. HSE06's, DD-r²SCAN's, HISS's and r²SCAN's rest on an extended curve."}, {"member": "Pt_Si in 4H-SiC", "note": "It lies on the hexagonal site of Si. Its own record has further notes. HSE06's and r²SCAN's rest on an extended curve."}, {"member": "Pt_C in diamond", "note": "Its own record has further notes. HSE06's is not found, as the level stops moving."}]}, {"quantity": "the classical barrier to capturing a hole, in eV, where the level is in the gap and the curves give one under 2.5", "methods_and_checks": ["DFT, in supercells of 120 to 224 sites, with the screened hybrid HSE06, r²SCAN with 1/ε∞ of exact exchange (DD-r²SCAN), the middle-range hybrid HISS and plain r²SCAN. Each has its own band edges and its own curves, along the line between the two charges' minima. A small v is a vacancy. These missed their lab check: half of 16 in HSE06 were 0.12 to 2.3 eV where the measured activation energy is under 0.09, so a high one doesn't show that the real capture is slow."], "members": [{"member": "Pt_Ge in germanium", "note": "Its own record has further notes. HISS's rests on an extended curve.", "HSE06": 0.01, "DD-r²SCAN": 0.0, "HISS": 0.0}, {"member": "Pt_Si in SiGe, ordered as zinc blende (the real alloy is random)", "note": "Its own record has further notes. HSE06's, DD-r²SCAN's and HISS's rest on an extended curve."}, {"member": "Pt_Si in silicon", "note": "Its own record has further notes. HSE06's, DD-r²SCAN's and r²SCAN's rest on an extended curve.", "HSE06": 0.07, "DD-r²SCAN": 0.11}, {"member": "Pt_Si in 3C-SiC", "note": "Its own record has further notes. HSE06's, DD-r²SCAN's, HISS's and r²SCAN's rest on an extended curve."}, {"member": "Pt_Si in 4H-SiC", "note": "It lies on the hexagonal site of Si. Its own record has further notes. HSE06's, DD-r²SCAN's, HISS's and r²SCAN's rest on an extended curve."}, {"member": "Pt_C in diamond", "note": "Its own record has further notes. HSE06's is over 2.5."}]}]}